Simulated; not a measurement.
{"formula": "TaCrPt2", "space_group": "P4/mmm", "property": "optical response and colour of a metal", "method": {"name": "r²SCAN", "program": "dft", "known_error": "In our tests on 21 metals, its reflectance near 633 nm missed the measured one by 4 percentage points in the median, but by 19 to 28 in copper, TiN and AuAl₂, and in an earlier test by 38 in VN."}, "notes": ["The spectrum is that of independent particles, without local fields or spin–orbit coupling. The free electrons' damping isn't calculated, but taken as 0.1 eV. The transitions between bands are smeared by 0.1 eV, and their lifetimes, which would smooth peaks and dips, are left out.", "A reflectance is a flat surface's at normal incidence, and the colour is that of its mirror reflection in daylight. They and ε are means over polarisations. The film is free-standing and has that mean ε, and the sunlight is AM1.5G. The sphere is far smaller than the wavelength, and a value for a range is a mean over photon energy. The dip is the lowest clear local minimum from 390 to 750 nm, and its place is only rough.", "These are the figures of the magnetic order that is given, and can change much with that order. The plasma energy and colour can be far off if the moments are false.", "The lowest plasmon is taken as the first energy at which ε₁ rises through zero with an ε₂ under 2, or under 5 if that zero is sharp. The strongest peak of energy loss can lie far higher. Over 8 eV ε₁ often grazes zero, so the plasmon can be many eV wide, and another zero could have counted. Its energy hasn't been tested against measurement.", "The remaining notes are on the crystal's structure and ground state.", "r²SCAN puts the magnetic metals Cr, Fe and Co too low in energy beside many of their compounds, so one that has been made can seem unstable, most of all where that element is among its competing phases.", "r²SCAN can give a metal moments that are too large, or that the real one lacks, and can choose the wrong order."], "values": {"unscreened_plasma_energy_of_free_electrons_eV": 4.9, "least_unscreened_plasma_energy_over_polarisations_eV": 4.4, "polarisation_of_plasmon_and_onset": "along c", "lowest_plasmon_eV": 14.13, "interband_onset_eV": null, "reflectance_percent": {"450 nm": 55, "550 nm": 56, "633 nm": 54, "650 nm": 53}, "permittivity_at_633_nm": {"ε1": 11, "ε2": 28}, "dip_in_reflectance": {"wavelength_nm": 740, "reflectance_percent": 50}, "interband_ε2": {"0.5 eV": 29, "0.75 eV": 30, "1 eV": 35, "1.25 eV": 34, "1.5 eV": 24, "2 eV": 28, "3 eV": 23, "5 eV": 11}, "colour_CIELAB": {"L*": 79, "a*": -1, "b*": 0, "C*": 1}, "sunlight_absorbed_by_an_opaque_piece_percent": 42, "daylight_through_a_10_nm_film_percent": 15, "width_of_hyperbolic_range_eV": 0.0, "absorption_of_a_small_sphere_in_water_um2_per_um3": {"400 to 700 nm": 9.5, "700 to 1350 nm": 4.9}, "mean_interband_ε2_from_800_to_2500_nm": 31}, "structure": {"cell": {"a": 3.912, "c": 3.957}, "sites": [["Ta", "1a", 0, 0, 0], ["Cr", "1c", 0.5, 0.5, 0], ["Pt", "2e", 0, 0.5, 0.5]], "relaxed_in": "r²SCAN", "starting_structure": "a calculated one from the Alexandria database"}, "ground_state": {"method": "r²SCAN", "program": "dft", "energy_above_hull_meV_per_atom": 89, "magnetic_order": "ferromagnetic"}, "notes_on_the_results": {"notes": ["The free electrons' plasma energy is 4.90 eV (4.4 across c and 5.8 along c). The plasmon is given for light polarised along c, where the crystal conducts best. That polarisation's ε₁ first rises through zero at 1.52 eV, but with an ε₂ of 14 that is too damped to count as a plasmon. The lowest zero that is sharp, or has little loss, is the plasmon at 14.13 eV.", "Up to 8 eV, the mean ε₂ of the transitions between bands has local peaks of 38 at 1.1 eV and 29 at 2.1 eV. For light polarised along c, the ε₂ of the transitions between bands is already over 1 at 0.3 eV, the lowest energy that is looked at, so no onset is given. A clear window, in which it stays under 1 just above the plasmon, is looked for only where the plasmon lies under 5 eV.", "At 633 nm, depending on the polarisation, it reflects 57% across c and 48% along c, a contrast of 9 points.", "Between 0.5 and 5 eV, a small sphere of it in water absorbs with its most prominent peak at 1.56 eV, where its cross-section for each volume is 7.3 μm² per μm³ and ε is 1.4 + 13i for the polarisation that absorbs most. By 5 eV that cross-section has risen further, to 48. The sphere's plasmon needs ε₁ near −3.5 and a small ε₂.", "From 4.10 eV to 4.98 eV, ε₁ is negative for one polarisation and positive for another, and that is the widest of several such stretches. But to count as hyperbolic it has to be larger in size than ε₂ in both, and no such range is 0.05 eV wide. Within that stretch it comes nearest at 4.52 eV, where ε is −5.6 + 12i across c and 1.3 + 12i along c."]}, "run_times": {"this_property": ["r²SCAN single point with independent-particle optics (4 atoms, 3,528 k-points, 1,764-point k-mesh for the optics, 73 bands, k·p interpolation between the k-points, spin-polarised): 90 s on 4 vCPUs (AMD EPYC)."]}}